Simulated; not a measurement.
{"formula": "Ni2Cu3", "space_group": "R-3m", "property": "electric field gradients and quadrupole couplings", "method": {"name": "r²SCAN", "program": "our DFT code", "known_error": "In our tests on 74 crystals, none a known magnet or with a U, 83 quadrupole couplings lay typically 10% from the measured ones, but small ones can be far off, and in four salts with nearly degenerate d orbitals Fe's Mössbauer splittings were mostly 1.6 to 3 times too large."}, "notes": ["The gradients are for atoms at rest. Vzz is the tensor's principal value of largest size. A coupling is the size of eQVzz/h, for the isotope's tabulated quadrupole moment Q (Stone, IAEA, INDC(NDS)-0833, 2021). A site's number counts its element's sites in the structure's order.", "The gradient at Ni is less sure than the known error says. In our repeats of gradients over 0.3 × 10²¹ V/m² that passed our other checks, our DFT code's and VASP's sizes differed by over a quarter at 17 of 48 sites of Ni and 12 of 44 of Ir, against 4% of all others.", "The gradients are those of the magnetic state, whose order, uneven filling of the orbitals or slight distortion can give a site a gradient or an asymmetry that the structure's symmetry forbids. Where it makes a site's atoms differ, the largest is given. An NQR line leaves out the hyperfine field of that order, which would split it.", "The remaining notes are on the crystal's structure and ground state.", "r²SCAN can give a metal moments that are too large, or that the real one lacks, and can choose the wrong order."], "caution": "Some of these results are doubtful; see the notes after them.", "values": {"sites": {"Ni": {"Vzz_1e21_V_per_m2": -1.68, "asymmetry": 0.0, "isotope": "61Ni", "quadrupole_coupling_size_MHz": 6.6, "highest_NQR_line_MHz": 3.3}, "Cu1": {"Vzz_1e21_V_per_m2": -0.15, "asymmetry": 0.0, "Vzz_axis": "along c", "isotope": "63Cu", "quadrupole_coupling_size_MHz": 0.778, "highest_NQR_line_MHz": 0.389}, "Cu2": {"Vzz_1e21_V_per_m2": -0.07, "asymmetry": 0.0, "Vzz_axis": "along c", "isotope": "63Cu", "quadrupole_coupling_size_MHz": 0.355, "highest_NQR_line_MHz": 0.178}}}, "structure": {"cell": {"a": 2.495, "c": 30.722}, "sites": [["Ni", "6c", 0, 0, 0.1986], ["Cu", "3a", 0, 0, 0], ["Cu", "6c", 0, 0, 0.4012]], "relaxed_in": "r²SCAN", "starting_structure": "a calculated one from the Alexandria database"}, "ground_state": {"method": "r²SCAN", "program": "our DFT code", "energy_above_hull_meV_per_atom": 25, "magnetic_order": "antiferromagnetic", "kind_of_order_is_decided_in_this_method": false}, "notes_on_the_results": {"notes": ["At Cu1, a coarser mesh of k-points changes the gradient by 8%.", "At Cu2, a coarser mesh of k-points changes the gradient by 10%.", "By Löwdin's projections, Cu1's d orbitals hold 9.80 electrons, and dxy + dx²−y² − (dxz + dyz)/2 − dz² is −0.01, with z along the axis of Vzz; Cu2's d orbitals hold 9.79 electrons, and dxy + dx²−y² − (dxz + dyz)/2 − dz² is +0.01, with z along the axis of Vzz. These counts move charge from anions to cations, so they compare only between sites with like neighbours, and to about 0.03 electron. A positive imbalance makes Vzz more positive, but uneven p orbitals, which aren't counted, often outweigh it.", "At Ni, a coarser mesh of k-points may change the gradient by up to a quarter, or by 0.04 × 10²¹ V/m² where it is small.", "The remaining notes are on the crystal's structure and ground state.", "The magnetic order is undecided, since the lowest states are too close to rank with confidence."]}, "run_times": {"this_property": ["Our DFT code, r²SCAN single point with electric field gradients, 2 runs (10 atoms, spin-polarised): 1.8 min (2,312 k-points) and 5.9 min (4,563 k-points) on 16 vCPUs.", "Our DFT code, r²SCAN single point (10 atoms, 800 k-points, spin-polarised): 34 s on 16 vCPUs (AMD EPYC).", "Together these used 2.2 vCPU-hours."]}}